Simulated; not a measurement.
{"formula": "SrGeP2", "space_group": "I-42d", "property": "elastic stiffness", "method": {"name": "r²SCAN, from the stresses under strains of about 1% with the atoms relaxed, at 0 K", "program": "dft", "known_error": "In our tests of r²SCAN on semiconductors and insulators without moments, the bulk modulus was typically 6% from the measured one (167 crystals), and the shear modulus 4%, mostly too high (57)."}, "notes": ["The constants are the independent ones, in Voigt's notation, with x along a and y in the plane of a and b.", "The first three moduli are a polycrystal's, as Hill's means of Reuss's and Voigt's bounds, and they give the sound speeds and the Debye temperature. The hydrostatic bulk modulus is a single crystal's, in the limit of zero pressure. The minimum conductivity is Cahill's estimate of what vibrations alone would carry in the same solid fully disordered, at high temperature, and isn't the crystal's.", "An elastically stable crystal can still have unstable vibrations."], "caution": "Some of these results are doubtful; see the notes after them.", "structure": {"cell": {"a": 6.961, "c": 8.03}, "sites": [["Sr", "4a", 0, 0, 0], ["Ge", "4b", 0, 0, 0.5], ["P", "8d", 0.3332, 0.25, 0.125]], "relaxed_in": "r²SCAN", "starting_structure": "a calculated one from the Alexandria database"}, "values": {"bulk_modulus_GPa": 53.0, "shear_modulus_GPa": 11.9, "young_modulus_GPa": 33.1, "poisson_ratio": 0.4, "elastically_stable": true, "elastic_constants_GPa": {"C11": 127, "C12": 50.8, "C13": 34.1, "C33": 49.1, "C44": 21.3, "C66": 0.6}, "density_g_per_cm3": 3.79, "hydrostatic_bulk_modulus_GPa": 45.9, "bulk_modulus_bounds_GPa": [45.9, 60.1], "shear_modulus_bounds_GPa": [2.8, 20.9], "universal_anisotropy_index": 33, "bulk_over_shear_modulus": 4.47, "young_moduli_along_x_y_z_GPa": [96.2, 96.2, 36.0], "linear_compressibilities_along_x_y_z_per_TPa": [2.34, 2.34, 17.1], "longitudinal_sound_speed_km_per_s": 4.26, "transverse_sound_speed_km_per_s": 1.77, "mean_sound_speed_km_per_s": 2.0, "debye_temperature_K": 206, "minimum_lattice_thermal_conductivity_W_per_m_K": 0.52}, "ground_state": {"method": "r²SCAN", "program": "dft", "energy_above_hull_meV_per_atom": 63, "magnetic_order": "none"}, "notes_on_the_results": {"notes": ["The crystal is so anisotropic that its polycrystal's shear modulus, and what follows from that, is only a rough guide. The stiffness against the strain ε₆ is so near zero that a small error could make the crystal unstable.", "With so soft a strain, the shear modulus, and all that follows from that, is rough.", "The remaining notes are on the crystal's structure and ground state.", "At its size, the gap in r²SCAN is typically 20 to 40% too narrow, by our tests, and can be under half the real one."]}, "run_times": {"this_property": ["r²SCAN relaxation in a fixed cell for the elastic constants, 2 runs (8 atoms, 5×5×5 k-mesh): 9 s (5 steps) and 10 s (4 steps) on 16 vCPUs (AMD EPYC).", "r²SCAN relaxation in a fixed cell for the elastic constants, 3 runs (8 atoms, 5×5×5 k-mesh): from 14 s (1 step) to 47 s (5 steps) on 4 vCPUs (Intel Xeon), summing to 96 s.", "Together these used 11 vCPU-minutes."]}}